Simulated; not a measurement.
{"fragment": "Sc(cyclo[CCHCHCHCH])CpCl", "formula": "ScC10H9Cl", "abbreviations": {"Cp": "cyclopentadienyl, C5H5"}, "face": "Al₃Sc(111)", "about": "Part of a network of reactions for the thermal atomic layer deposition of Al3Sc on itself. The slab was cut from the crystal at rev-vdW-DF2's lattice (a = 4.094 Å), and is 7.3 Å thick, with its lowest 50% of atoms held and Al and Sc outermost. In rev-vdW-DF2 it had the lowest surface energy of 9 endings of 5 low-index faces that aren't polar, each in its smallest cell, at chemical potentials midway between those of the film's equilibria with its two neighbouring solids. In rev-vdW-DF2's tests of this slab with Cl, CO and an adatom, a finer k-mesh than the energies' moved an energy of adsorption by up to 0.03 eV (2.3%), a wider cell (where the site was the same) by 0.04 eV (2.8%), and more held layers by 0.11 eV (7.6%), where the percentages are of those energies' mean size.", "method": "Plane-wave PAW DFT. rev-vdW-DF2 made the structures and vibrations, from starts that learned potentials proposed, and r²SCAN+rVV10, optB88-vdW and RPBE are single points on those structures. optB88-vdW is close kin to rev-vdW-DF2, so their agreement shows little, and RPBE has no dispersion, so it binds large fragments too weakly. A star marks what is adsorbed. Each fragment is alone in its cell on a clean face, where a film that grows is crowded and rough. Energies are electronic, with no zero-point energy unless they say so. The slab is Al84Sc28, with its lowest 56 atoms held, in a cell of 2.03 nm² by 25 Å, with a dipole correction. Its k-mesh is 2×2 shifted for structures and 2×2 shifted for energies, which are extrapolated from a Gaussian smearing of 0.2 eV. Each energy had a search for lower electronic states. rev-vdW-DF2's also tested for a magnet, and the other methods have spin only where it found one. Free molecules and solids were relaxed in rev-vdW-DF2 too, in cells and meshes of their own, and each method has one cutoff for them and the slab. Atoms count as bonded within 1.22 times the sum of their covalent radii plus 0.1 Å, and hollows of different stacking aren't told apart. Wavenumbers are with the slab held still, so by the reduced mass the stretch of a bond to one of its atoms is too low, by up to about half where that atom is much the lighter.", "search": "The learned potential PET-MAD relaxed 112 starts, which were made by docking it at random sites. It then tried 96 changes to the lowest. Another learned potential relaxed 144 more starts. DFT relaxed 4 of the proposed structures.", "known_errors": ["Against 9 binding energies of H, O and small molecules on Ru, Rh and Ir, derived from measurements, the mean absolute error was 0.33 eV (29% of the mean size) in rev-vdW-DF2, 0.49 (43%) in r²SCAN+rVV10, 0.33 (29%) in optB88-vdW and 0.29 (25%) in RPBE. In rev-vdW-DF2, all of them were too strong. RPBE's error is mostly that of NH₃ and two alkanes, which it binds too weakly or not at all. In rev-vdW-DF2, 7 differences between them of over 0.2 eV (0.61 on average) were 25% off, and 100% had the right sign. So rev-vdW-DF2 missed our pass mark (0.2 eV and 25%, with differences under 50% off and 85% right in sign). Trends between faces are barely tested. No measured case had a halogen, a precursor or a large ligand, or was on Mo or a compound.", "In all 26 whole reactions that were checked against tabulated enthalpies (of metal halides, carbonyls and RuO₄), all four methods put the way from the gaseous precursor to the film too far uphill, by a mean 1.6 to 1.9 eV a molecule (47% to 57% of the mean size). Their spread doesn't show this error, and how it's shared among the steps is unknown.", "A random 75 early fragments were searched again, about three times as hard and from another seed. In rev-vdW-DF2 that found a state over 0.1 eV lower (3% of a mean formation energy) in 6 of them, by at most 0.8 eV. The larger ones among them had had about 50 to 65 starts on PET-MAD, where later ones have 112."], "first_starts_that_became_something_else_on_PET-MAD": {"Sc([CH]1[CH][CH][C]([CH]2[CH][CH][CH][CH]2)[CH]1)Cl*": 3, "Sc(cyclo[CCCHCHCH])CpCl* + H*": 1, "Sc([C]1[CH][CH][CH]([CH]2[CH][CH][CH][CH]2)[CH]1)Cl*": 1, "Sc(cyclo[CCHCHCHCH])2Cl* + H*": 1}, "formation_energy_eV": {"reaction": "Sc(solid) + 10 CH4(g) + HCl(g) → Sc(cyclo[CCHCHCHCH])CpCl* + 16 H2(g)", "rev-vdW-DF2": 5.77, "r²SCAN+rVV10": 6.99, "optB88-vdW": 5.56, "RPBE": 9.1, "range": "3.54 eV, 52% of their mean size (1.43 eV without RPBE)", "signs": "agree"}, "in_rev-vdW-DF2": {"bonded": "Sc to 3 Al; C to 1 Al and 1 Sc; C to 1 Sc (×4); Cl to 1 Sc", "bonds_to_the_slab_Å": {"Sc1–Al(s)": [2.79, 2.94, 3.38], "C12–Al(s)": [2.17], "C12–Sc(s)": [2.46], "C13–Sc(s)": [2.45], "C15–Sc(s)": [2.56], "C17–Sc(s)": [2.57], "C19–Sc(s)": [2.52], "Cl21–Sc(s)": [2.59]}, "own_bonds_Å": {"Sc1–C2": 2.45, "Sc1–C4": 2.46, "C2–C4": 1.42, "Sc1–C6": 2.49, "C4–C6": 1.42, "Sc1–C8": 2.47, "C6–C8": 1.42, "Sc1–C10": 2.45, "C2–C10": 1.42, "C8–C10": 1.43, "Sc1–C12": 2.32, "C12–C13": 1.47, "C13–C15": 1.42, "C15–C17": 1.41, "C12–C19": 1.44, "C17–C19": 1.42, "Sc1–Cl21": 2.55}, "bader_charge_e": -1.17, "bader_charges_e": {"Sc1": 1.59, "C2": -0.14, "C4": -0.15, "C6": -0.12, "C8": -0.2, "C10": -0.15, "C12": -0.85, "C13": -0.29, "C15": -0.12, "C17": -0.13, "C19": -0.2, "Cl21": -0.75}, "work_function_eV": {"clean": 4.43, "with_it": 4.13}, "d_band_centre_of_the_bonded_atoms_when_clean_eV": 1.96, "largest_move_of_a_slab_atom_Å": 0.34, "wavenumbers_cm-1": "36 54 69 71 84 94 114 133 148 175 193 220 234 278 281 304 318 358 581 598 601 603 745 772 775 776 801 810 822 827 829 841 863 876 907 975 976 1002 1019 1034 1045 1050 1079 1117 1136 1231 1257 1309 1347 1355 1373 1396 1416 1419 2962 3024 3053 3119 3120 3123 3134 3139 3146", "poses_and_their_eV_above_it_on_the_structures_mesh": [["Sc to 3 Al; C to 1 Al and 1 Sc; C to 1 Sc (×4); Cl to 1 Sc", 0.0], ["Sc to 2 Al and 1 Sc; C to 1 Al and 1 Sc; C to 1 Sc (×4); Cl to 1 Sc", 0.03], ["Sc to 2 Al; C to 1 Al and 1 Sc; C to 1 Sc; Cl to 1 Sc", 0.27]], "structure_Å": "Sc1 0.00 0.00 2.28; C2 -0.99 -0.51 4.46; H3 -0.52 -1.29 5.05; C4 -0.65 0.87 4.48; H5 0.11 1.34 5.10; C6 -1.48 1.54 3.55; H7 -1.48 2.61 3.33; C8 -2.32 0.58 2.93; H9 -3.18 0.79 2.28; C10 -2.01 -0.69 3.49; H11 -2.48 -1.64 3.23; C12 1.16 1.94 1.77; C13 2.49 1.40 2.05; H14 2.77 0.34 2.08; C15 3.33 2.44 2.54; H16 4.35 2.31 2.89; C17 2.58 3.63 2.55; H18 2.93 4.60 2.90; C19 1.27 3.34 2.11; H20 0.42 4.02 2.18; Cl21 1.38 -2.11 2.60; Al(s) 2.14 -0.04 -0.33; Al(s) -0.62 -0.93 -0.28; Al(s) -0.06 1.83 -0.03; Sc(s) 2.70 2.87 0.10; Sc(s) 1.59 -2.76 0.11"}, "notes_on_the_results": {"doubts": ["It has a ring that lies on the slab, and holds its Sc by only one carbon, so it's well on the way to splitting."]}, "run_times": ["a search for a fragment's poses with the learned potential PET-MAD (133 atoms): 1,225 s on 16 vCPUs (AMD EPYC).", "relaxations with a learned potential, and not DFT (133 atoms): 31 s on one shared H100.", "rev-vdW-DF2 relaxation of a slab, 5 runs (112 to 133 atoms): 53 to 962 s each on 16 vCPUs (AMD EPYC, Intel Xeon).", "rev-vdW-DF2 single point on a slab, with a search for lower electronic states, 4 runs (112 to 133 atoms): 30 to 324 s each on 16 vCPUs (AMD EPYC, Intel Xeon).", "r²SCAN+rVV10 single point on a slab, with a search for lower electronic states, 2 runs (112 to 133 atoms): 126 to 286 s each on 16 vCPUs (AMD EPYC, Intel Xeon).", "optB88-vdW single point on a slab, with a search for lower electronic states, 2 runs (112 to 133 atoms): 40 to 43 s each on 16 vCPUs (AMD EPYC).", "RPBE single point on a slab, with a search for lower electronic states, 2 runs (112 to 133 atoms): 31 to 43 s each on 16 vCPUs (AMD EPYC, Intel Xeon).", "rev-vdW-DF2 force constants of an adsorbate by finite differences in the DFT code, 4 runs (133 atoms): 853 to 1,578 s each on 16 vCPUs (AMD EPYC, Intel Xeon)."]}